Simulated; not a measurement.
{"formula": "RbZnBe3F9", "space_group": "P-6c2", "property": "elastic stiffness", "method": {"name": "r²SCAN, from the stresses under strains of about 1% with the atoms relaxed, at 0 K", "program": "dft", "known_error": "In our tests of r²SCAN on semiconductors and insulators without moments, the bulk modulus was typically 6% from the measured one (167 crystals), and the shear modulus 4%, mostly too high (57)."}, "notes": ["The constants are the independent ones, in Voigt's notation, with x along a and y in the plane of a and b.", "The first three moduli are a polycrystal's, as Hill's means of Reuss's and Voigt's bounds, and they give the sound speeds and the Debye temperature. The hydrostatic bulk modulus is a single crystal's, in the limit of zero pressure. The minimum conductivity is Cahill's estimate of what vibrations alone would carry in the same solid fully disordered, at high temperature, and isn't the crystal's.", "An elastically stable crystal can still have unstable vibrations.", "The remaining notes are on the crystal's structure and ground state.", "The gap of a halide in r²SCAN is typically 25 to 35% too narrow, by our tests."], "structure": {"cell": {"a": 6.675, "c": 9.674}, "sites": [["Rb", "2a", 0, 0, 0], ["Zn", "2c", "1/3", "2/3", 0], ["Be", "6k", 0.4561, 0.0559, 0.25], ["F", "6k", 0.4249, 0.2766, 0.25], ["F", "12l", 0.0817, 0.4213, 0.1192]], "relaxed_in": "r²SCAN", "starting_structure": "a calculated one from the Materials Project"}, "values": {"bulk_modulus_GPa": 53.2, "shear_modulus_GPa": 23.6, "young_modulus_GPa": 61.7, "poisson_ratio": 0.31, "elastically_stable": true, "elastic_constants_GPa": {"C11": 85.0, "C12": 35.2, "C13": 38.8, "C33": 83.7, "C44": 23.1}, "density_g_per_cm3": 3.1, "hydrostatic_bulk_modulus_GPa": 53.2, "bulk_modulus_bounds_GPa": [53.2, 53.2], "shear_modulus_bounds_GPa": [23.6, 23.6], "universal_anisotropy_index": 0.01, "bulk_over_shear_modulus": 2.26, "young_moduli_along_x_y_z_GPa": [62.6, 62.6, 58.7], "linear_compressibilities_along_x_y_z_per_TPa": [6.37, 6.37, 6.04], "longitudinal_sound_speed_km_per_s": 5.22, "transverse_sound_speed_km_per_s": 2.76, "mean_sound_speed_km_per_s": 3.08, "debye_temperature_K": 387, "minimum_lattice_thermal_conductivity_W_per_m_K": 1.1}, "ground_state": {"method": "r²SCAN", "program": "dft", "energy_above_hull_meV_per_atom": 0, "magnetic_order": "none"}, "run_times": {"this_property": ["r²SCAN relaxation in a fixed cell for the elastic constants, 5 runs (28 atoms, 75 k-points): from 14 s (4 steps) to 40 s (5 steps) on 16 vCPUs (AMD EPYC), summing to 2.1 min."]}}